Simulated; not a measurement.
{"formula": "TbRu3B2", "space_group": "P6/mmm", "property": "plasma frequency and Fermi velocity", "method": {"name": "r²SCAN", "program": "Our DFT code and BoltzTraP2 26.3.1", "known_error": "In our tests on 28 metals, its plasma frequencies missed the measured ones by 13% in the median and were mostly too high, most of all in the magnets Fe and FeSn, at 1.7 and 2.6 times the measured."}, "notes": ["BoltzTraP2 interpolated the bands from 528 irreducible k-points. The sums over the Fermi surface are at 300 K, without spin–orbit coupling. The plasma frequency is Drude's, unscreened. All electrons are taken to have one mean free path λ, which isn't calculated. Correlations that make electrons heavier are left out.", "The remaining notes are on the crystal's structure and ground state.", "Tb is calculated as trivalent, with its 4f electrons held in the core, so their moment and levels are left out. Its PAW file is pslibrary's, regenerated with an added f projector that was set by agreement with VASP."], "structure": {"cell": {"a": 5.478, "c": 3.018}, "sites": [["Tb", "1a", 0, 0, 0], ["Ru", "3g", 0.5, 0, 0.5], ["B", "2c", "1/3", "2/3", 0]], "relaxed_in": "r²SCAN", "starting_structure": "a measured one from the Crystallography Open Database"}, "values": {"plasma_frequency_eV": 4.51, "rms_fermi_velocity_1e5_m_per_s": 4.18, "resistivity_times_mean_free_path_1e-16_ohm_m2": 11.2, "lowest_plasma_frequency_eV": 4.0, "highest_plasma_frequency_eV": 5.39, "resistivity_times_mean_free_path_along_best_axis_1e-16_ohm_m2": 8.9, "resistivity_times_mean_free_path_along_worst_axis_1e-16_ohm_m2": 12.8}, "ground_state": {"method": "r²SCAN", "program": "our DFT code", "energy_above_hull_meV_per_atom": 3, "magnetic_order_without_4f_moments": "none"}, "notes_on_the_results": {"notes": ["The plasma frequency is 4.00 eV in the ab plane and 5.39 along c, with a root mean square of 4.51. On their own k-mesh, these sums have 0.58 states per eV and atom at the Fermi level.", "The resistivity times λ is 12.8 × 10⁻¹⁶ Ω m² in the ab plane and 8.90 along c, with a harmonic mean of 11.2."]}, "run_times": {"this_property": ["Our DFT code, r²SCAN single point with band energies, 4 runs (6 atoms, 637 k-points): from 9 s (bands at 96 k-points) to 12 s (bands at 320 k-points) on 4 vCPUs (AMD EPYC), summing to 42 s.", "Our DFT code, r²SCAN single point with band energies (6 atoms, 637 k-points, bands at 528 k-points): 8 s on 16 vCPUs (AMD EPYC).", "BoltzTraP2, band interpolation and Boltzmann transport, 3 runs (6 atoms, 5 bands): from 10 s (96 irreducible k-points) to 13 s (528 irreducible k-points) on 4 vCPUs (AMD EPYC), summing to 33 s.", "Together these used 7.1 vCPU-minutes."]}}